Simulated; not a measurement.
{"formula": "C16H15N5O", "space_group": "P-1", "property": "spin–orbit splittings at the band edges", "method": {"name": "r²SCAN with spin–orbit coupling", "program": "dft", "known_error": "In our tests on 11 semiconductors with no atom heavier than tellurium, r²SCAN's split-off energies were typically 5% under the measured ones (in Carrier and Wei, arXiv:cond-mat/0403409), while its gaps are usually too narrow, and its spin splittings have had only one test against measurement (Sakano et al., arXiv:1205.3005)."}, "notes": ["The bands, and so the gap, were made self-consistent with spin–orbit coupling, with no atom moved.", "The crystal has an inversion, which with time reversal keeps every level twofold, so no band's spins are split.", "Coordinates of k are in the reciprocal axes of the conventional cell.", "The remaining notes are on the crystal's structure and ground state.", "In a crystal of molecules, the gap in r²SCAN+rVV10 was typically 35 to 45% narrower than by G₀W₀ in our tests."], "values": {"r²SCAN_gap_without_the_coupling_eV": 2.69, "r²SCAN_gap_with_the_coupling_eV": 2.69, "valence_top_at": "near k = (0.25, 0.29, −0.33)", "conduction_bottom_at": "near k = (0, 0.04, −0.5)", "valence_spin_splitting_meV": 0, "valence_spin_splitting_coefficient_α_eV_Å": 0, "conduction_spin_splitting_meV": 0, "conduction_spin_splitting_coefficient_α_eV_Å": 0}, "structure": {"cell": {"a": 6.159, "b": 8.26, "c": 13.334, "alpha": 92.34, "beta": 95.28, "gamma": 94.47}, "sites": [["C", "2i", 0.0452, 0.1227, 0.1319], ["C", "2i", 0.1252, 0.3048, 0.0068], ["C", "2i", 0.0948, 0.7175, 0.0349], ["C", "2i", 0.1637, 0.3286, 0.4647], ["C", "2i", 0.2006, 0.2254, 0.0907], ["C", "2i", 0.1745, 0.8999, 0.9083], ["C", "2i", 0.2406, 0.0033, 0.2825], ["C", "2i", 0.2369, 0.6008, 0.7313], ["C", "2i", 0.253, 0.0554, 0.4676], ["C", "2i", 0.2538, 0.2053, 0.536], ["C", "2i", 0.2478, 0.8199, 0.994], ["C", "2i", 0.2779, 0.4487, 0.7655], ["C", "2i", 0.3622, 0.5211, 0.292], ["C", "2i", 0.4038, 0.3672, 0.326], ["C", "2i", 0.3944, 0.6934, 0.6851], ["C", "2i", 0.4789, 0.3877, 0.7533], ["H", "2i", -0.0144, 0.3217, 0.4611], ["H", "2i", 0.0796, 0.6482, 0.7383], ["H", "2i", 0.1449, 0.6507, 0.1003], ["H", "2i", 0.1542, 0.3755, 0.7998], ["H", "2i", 0.1578, 0.1816, 0.599], ["H", "2i", 0.2383, 0.3871, 0.972], ["H", "2i", 0.2266, 0.8795, 0.3082], ["H", "2i", 0.2315, 0.4533, 0.4826], ["H", "2i", 0.2039, 0.5664, 0.3009], ["H", "2i", 0.3695, 0.243, 0.1225], ["H", "2i", 0.3856, 0.0217, 0.2414], ["H", "2i", 0.3587, 0.8098, 0.6558], ["H", "2i", 0.4238, 0.2387, 0.5654], ["H", "2i", 0.4158, 0.8391, 0.0272], ["H", "2i", 0.5086, 0.2679, 0.7793], ["O", "2i", 0.251, 0.9129, 0.4893], ["N", "2i", 0.0536, 0.0277, 0.2129], ["N", "2i", 0.1464, 0.0468, 0.7773], ["N", "2i", 0.228, 0.2751, 0.3641], ["N", "2i", 0.2556, 0.1079, 0.3721], ["N", "2i", 0.2837, 0.0051, 0.8492]], "relaxed_in": "r²SCAN+rVV10", "starting_structure": "a measured one from the Crystallography Open Database"}, "ground_state": {"method": "r²SCAN+rVV10", "program": "dft", "energy_above_hull_meV_per_atom": 256, "magnetic_order": "none"}, "notes_on_the_results": {"notes": ["Without the coupling, neither edge is a threefold level that lies clear of the other bands, so no split-off energy is given."]}, "run_times": {"this_property": ["r²SCAN single point, 2 runs (74 atoms): 10 s (16 k-points) and 42 s (60 k-points) on 16 vCPUs.", "r²SCAN single point with band energies, 2 runs (74 atoms, 16 k-points): 24 s (bands at 71 k-points) and 26 s (bands at 37 k-points) on 16 vCPUs.", "r²SCAN+SOC single point with band energies (74 atoms, 16 k-points, with a search for the band edges over many further k-points): 40 s on 16 vCPUs (Intel Xeon).", "Together these used 38 vCPU-minutes."]}}